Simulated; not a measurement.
{"formula": "CuInTe2", "space_group": "I-42d", "property": "point defect", "of": {"defect": "interstitial H"}, "method": {"name": "HSE06 supercell at one k-point, with the atoms held where r²SCAN+rVV10 left them after a search in PBEsol, and corrected for its size", "program": "VASP 6.6.1, with our DFT code for the band gap and the permittivities, our DFT code for the step to the valence-band top, and pydefect 0.10.1 for the correction", "known_error": "Hydrogen's levels were 0.09 eV from measured ones on average in eight semiconductors. Any check of this hybrid's levels against measurement, here or in the notes, used r²SCAN's step from the supercell's highest filled level to the valence-band top. None was repeated with the hybrid's own step, which is used here. That step is calculated in our DFT code, and is taken to be the same in VASP."}, "notes": ["Charges from +1 to −1 were calculated, in a supercell of 48 atoms whose images lie 11.6 Å apart. There, at one mean-value k-point, away from Γ, VASP relaxed eleven defect structures with PBEsol, and then, with r²SCAN+rVV10, the best at each charge that the defect held. A relaxation stops, often at its first step in the second functional, once it is predicted to gain under 4 meV more in the first or 8 meV in the second, and that gain is counted. One that runs out of steps may have up to 50 meV left. The size correction (after Kumagai and Oba) uses a static permittivity of 12.0 to 12.4 by axis, from our DFT code's perturbation theory with r²SCAN. That functional gives this crystal a direct gap of only 0.48 eV, so the permittivity is a rough one, from a coarse k-mesh that avoids the points of high symmetry.", "Only its likeliest places were calculated, so a lower one may have been missed. Only the nearest neighbours are listed, so longer bonds may be left out.", "The remaining notes are on the crystal's structure and ground state.", "The ground state's two gaps alone don't show whether spin–orbit coupling has inverted the bands.", "r²SCAN+rVV10 puts Cu's and Ag's filled d levels too high, so such a compound's gap is typically 0.6 to 1.1 eV too narrow, and can close.", "With spin–orbit coupling a gap in r²SCAN+rVV10 is usually too narrow, unless the bands are inverted, so it needn't be nearer the real one than the gap without."], "structure": {"cell": {"a": 6.197, "c": 12.416}, "sites": [["Cu", "4a", 0, 0, 0], ["In", "4b", 0, 0, 0.5], ["Te", "8d", 0.2157, 0.25, 0.125]], "relaxed_in": "r²SCAN+rVV10", "starting_structure": "a measured one from the Crystallography Open Database"}, "values": {"host_band_gap_eV": 1.02, "stable_charges": [1, -1], "transition_levels": [{"charges": "+1/-1", "above_valence_band_eV": 0.54, "below_conduction_band_eV": 0.48}]}, "ground_state": {"method": "r²SCAN+rVV10", "program": "our DFT code", "energy_above_hull_meV_per_atom": 0, "magnetic_order": "none"}, "notes_on_the_results": {"notes": ["VASP then ran HSE06 on four of the defect's structures and on the perfect cell, with the atoms held. Those are the states that were stable in r²SCAN or might become so, and the hybrid hasn't tested any other charge. The valence-band top is the perfect cell's highest level, moved by HSE06's own step from its k-point to the true top, and the gap of 1.0 eV is HSE06's by our DFT code. These values leave out spin–orbit coupling, which narrows the ground state's gap by 0.18 eV. The step from the perfect cell's highest filled level to the valence-band top is 0.42 eV, by two HSE06 runs in our DFT code on r²SCAN+rVV10's structures: the perfect supercell at its one k-point, and the crystal's own cell on a k-mesh. Having only one k-point shifts that level, usually downwards through the exact exchange, and counting the step from it cancels that error.", "As the Fermi level rises through the gap, the defect's charge goes from +1 to −1. (+1/−1) lies 0.54 eV above the valence-band top and 0.48 eV below the conduction-band bottom. It takes more than one electron at once (negative U), and there the charge 0 lies 0.24 eV higher.", "Counting from the valence-band top, the study from r²SCAN+rVV10's energies, in the same gap, has (+1/−1) at 0.53 eV.", "At a charge of +1, it has 1 Cu at 1.55 Å and 1 Te at 1.88 Å. At a charge of −1, it has 2 In at 1.95 Å."]}, "run_times": {"this_property": ["Our DFT code, r²SCAN single point, 2 runs (8 atoms): 7 s (36 k-points) and 10 s (144 k-points) on 4 vCPUs (AMD EPYC).", "Our DFT code, r²SCAN single point with band energies, 3 runs (8 atoms): from 9 s (75 k-points, bands at 4 k-points) to 18 s (5×5×5 k-mesh, bands at 61 k-points) on 4 vCPUs (AMD EPYC), summing to 38 s.", "Our DFT code, HSE06 single point with band energies (8 atoms, 75 k-points, bands at 1 k-point): 62 s on 16 vCPUs (AMD EPYC).", "Our DFT code, r²SCAN DFPT permittivity and Born charges with their ground state (8 atoms, 32 k-points): 6.4 min on 4 vCPUs (AMD EPYC).", "Our DFT code, r²SCAN DFPT Γ-point phonons with their ground state (8 atoms, 32 k-points): 18 min on 4 vCPUs (AMD EPYC).", "pydefect, finite-size charge corrections, 16 runs: 2 to 3 s each on 4 vCPUs (AMD EPYC), summing to 34 s.", "Our DFT code, HSE06 single point of the perfect supercell for the step to the valence-band top (48 atoms, 1 k-point): 17 s on 16 vCPUs (Intel Xeon).", "Our DFT code, HSE06 single point with band edges for the step to the valence-band top (8 atoms, 100 k-points): 18 s on 16 vCPUs (Intel Xeon).", "Its runs, timed or not, include those on the perfect crystal, and the semilocal search for the defect's structures."]}}